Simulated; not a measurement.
{"formula": "BaZn2P2", "space_group": "I4/mmm", "property": "surface energy and band edges", "of": {"face": "(1 0 1)", "termination": "P, with Zn at 0.41 Å beneath it as cut"}, "method": {"name": "r²SCAN on a slab, with HSE06 for the band edges that are marked so", "program": "dft", "known_error": "In our tests on ten faces, ionisation energies were on average 0.4 eV off in HSE06 and 0.8 in r²SCAN, and up to 1.1 and 1.7 too low (MgO), and seven faces' affinities 0.3 and 0.4 eV off on average, and up to 0.9 and 1.2; the surface energy is untested."}, "notes": ["The cut breaks 14.4 Ba–P (3.40 Å), 7.2 Zn–P (2.47 Å) and 7.2 Zn–Zn (2.83 Å) bonds per nm², for the two new faces together.", "The Zn–Zn pairs were taken for bonds by their distances alone. Here those atoms are at most weakly bonded to each other, so those pairs are better read as contacts.", "The slab is bare and stoichiometric. A learned potential (PET-OMat) chose its cut and starting positions, from which r²SCAN relaxed it, with its middle held. A reconstruction may have been missed.", "The remaining notes are on the crystal's structure and ground state.", "A real form can lie above another if it is made at high pressure or temperature. DFT can also misrank two forms, as r²SCAN puts rutile above anatase, and hcp Co above bcc."], "caution": "The crystal's structure or ground state is in some doubt; see the notes after the results.", "values": {"surface_energy_J_per_m2": 0.72, "ionisation_energy_eV": 4.6, "electron_affinity_eV": 4.46, "ionisation_energy_hse06_eV": 4.81, "electron_affinity_hse06_eV": 4.27, "gap_at_face_eV": 0.14, "tensile_surface_stress_averaged_over_directions_N_per_m": 0.2, "outer_atoms_move_out_from_slab_middle_A": {"P": -0.03}}, "measured": ["Measured on BaZn2P2 (I4/mmm): ionisation energy 4.9 eV (powder, photoelectron yield spectroscopy)."], "structure": {"cell": {"a": 4.002, "c": 13.279}, "sites": [["Ba", "2a", 0, 0, 0], ["Zn", "4d", 0, 0.5, 0.25], ["P", "4e", 0, 0, 0.3586]], "relaxed_in": "r²SCAN", "starting_structure": "a measured one from the Crystallography Open Database", "slab": {"atoms": 30, "thickness_A": 23.0, "surface_cell": {"a": 4.0, "b": 7.22, "gamma": 106.1}}}, "ground_state": {"method": "r²SCAN", "program": "dft", "energy_above_hull_meV_per_atom": 25, "magnetic_order": "none"}, "notes_on_the_results": {"notes": ["Another cut of this face gives 0.68 J/m².", "The remaining notes are on the crystal's structure and ground state.", "The crystal lies 25 meV per atom above another structure of this formula, one built by analogy with a form of BaZn₂As₂, in space group Pnma.", "In r²SCAN, a gap as narrow as this crystal's is often half the real one, or less."]}, "run_times": {"this_property": ["The learned potential PET-OMat, first guess at the structure, which DFT may not use (5 atoms): 6 s on 4 vCPUs (Intel Xeon).", "The learned potential PET-OMat, screening and relaxations of candidate slabs, 3 runs (at most 128 atoms): from 24 s (1 face) to 1.9 min (12 faces) on 16 vCPUs (Intel Xeon), summing to 2.9 min.", "r²SCAN relaxation in a fixed cell, 8 runs (cell with vacuum): from 11 s (20 atoms, 16 k-points, 4 steps) to 47 s (60 atoms, 12 k-points, 5 steps) on 16 vCPUs (AMD EPYC), summing to 3.4 min.", "r²SCAN single point, 7 runs (cell with vacuum): from 12 s (30 atoms, 25 k-points) to 50 s (60 atoms, 16 k-points) on 16 vCPUs (AMD EPYC), summing to 3.0 min.", "r²SCAN single point, 9 runs: from 9 s (5 atoms, 336 k-points) to 37 s (20 atoms, 28 k-points, cell with vacuum) on 4 vCPUs (AMD EPYC), summing to 3.0 min.", "r²SCAN single point with band energies, 4 runs (cell with vacuum): from 40 s (30 atoms, 25 k-points, bands at 28 k-points) to 89 s (60 atoms, 16 k-points, bands at 20 k-points) on 16 vCPUs (AMD EPYC), summing to 3.6 min.", "r²SCAN single point with band energies (5 atoms, 147 k-points, bands at 1 k-point): 7 s on 4 vCPUs (AMD EPYC).", "HSE06 single point with band energies, 2 runs (5 atoms, 147 k-points): 13 s (bands at 4 k-points) and 14 s (bands at 3 k-points) on 16 vCPUs (AMD EPYC).", "HSE06 single point, 4 runs (cell with vacuum): from 91 s (20 atoms, 9 k-points) to 32 min (40 atoms, 6 k-points) on 16 vCPUs (AMD EPYC), summing to 46 min.", "Together these used 16 vCPU-hours.", "These runs were for 4 cuts of its faces together."]}}